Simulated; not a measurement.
{"formula": "K3CdB5O10", "space_group": "P2_1/c", "property": "an insulator's band gap by Slater's half-occupation idea, a semilocal stand-in for GW", "method": {"name": "the DFT-1/2 method, starting from the crystal as relaxed in r²SCAN", "program": "VASP 6.6.1; Quantum ESPRESSO 7.5 for the free atoms' tabulated potentials", "run_in": "PBEsol-1/2", "in_general": "Ferreira, Marques and Teles's method (2008) adds to PBEsol the change in an atom's potential on losing half an electron, cut off to give the widest gap. It is self-consistent, without spin–orbit coupling. Against Tran and Blaha's measured gaps (2017), ours average 0.3 eV too wide for 32 semiconductors (at worst 1.0), and too narrow for five wide-gap oxides (0.5), seven wide-gap halides (1.0), and copper(I) oxide and halides (0.9). Quantum ESPRESSO's atomic code gives that change in the potential, and VASP the levels. Our own scripts trim the change, add it to the PAW data, choose the shells and radii, and find the band edges.", "caveats": ["Its base functional and its rule for d shells were kept here partly because the alternatives overshot measured gaps further, and this crystal may have been among those compared."]}, "caution": "Some of these results are doubtful; see the notes after them.", "structure": {"cell": {"a": 7.563, "b": 18.825, "c": 8.364, "beta": 120.75}, "sites": [["K", "4e", 0.1064, 0.0778, 0.132], ["K", "4e", 0.1334, 0.0636, 0.6959], ["K", "4e", 0.3076, 0.7471, 0.0735], ["Cd", "4e", 0.4113, 0.5891, 0.3638], ["B", "4e", 0.0251, 0.1858, 0.3461], ["B", "4e", 0.2748, 0.2178, -0.0123], ["B", "4e", 0.3558, 0.5718, 0.9839], ["B", "4e", 0.3765, 0.565, 0.7007], ["B", "4e", 0.4003, 0.1544, 0.5513], ["O", "4e", 0.07, 0.2415, 0.8836], ["O", "4e", 0.1619, 0.6667, 0.2866], ["O", "4e", 0.1802, 0.1372, 0.4466], ["O", "4e", 0.2748, 0.5462, 0.0815], ["O", "4e", 0.2811, 0.5457, 0.8017], ["O", "4e", 0.3275, 0.5279, 0.5452], ["O", "4e", 0.3057, 0.1477, 0.0033], ["O", "4e", 0.4298, 0.2319, 0.5656], ["O", "4e", 0.5024, 0.6246, 0.0487], ["O", "4e", 0.5067, 0.6226, 0.7608]], "relaxed_in": "r²SCAN", "starting_structure": "a measured one from the Crystallography Open Database"}, "values": {"band_gap_in_PBEsol-1/2_in_eV": 6.33, "excess_of_the_least_direct_gap_over_the_band_gap_in_PBEsol-1/2_in_eV": 0.02}, "notes_on_the_results": {"notes": ["Band gap in PBEsol-1/2, by VASP, on the structure that r²SCAN gave: 6.33 eV, indirect, from the zone-boundary point k = (0.5, 0.5, −0.5) to Γ. The least direct gap is 6.35 eV, at Γ. Here k is in the reciprocal axes of the conventional cell.", "In plain PBEsol, the valence top's projection on the atoms' orbitals is 89% O p. Half an electron was taken from O 2p.", "The radius was scanned on a coarser k-mesh, where plain PBEsol gives a gap of 3.90 eV. With O 2p's potential cut off at 1.24, 1.45 and 1.70 Å, the gap is 5.98, 6.30 and 6.23 eV, so 1.52 Å was taken, at the peak of a curve through those.", "With the correction, Cd 4d holds 22% of the top on that mesh, short of the quarter from which a shell is corrected. Correcting it too would give 6.69 eV there, in place of 6.33. That threshold is only a convention, and a like crystal may fall on its other side.", "With the correction, the projection is 74% O p and 21% Cd d at the valence top, and 42% Cd s, 21% K s, 18% O s and 10% O p at the conduction bottom.", "Band gap in r²SCAN itself, by our DFT code in the ground state: 4.50 eV, indirect, from a point near k = (0.33, 0, −0.4) to Γ."]}, "run_times": {"this_calculation": ["VASP, PBEsol-1/2 ground state and band-edge search, with the coarser runs that choose the correction (76 atoms, 10 k-points): 3.1 h on 16 vCPUs (AMD EPYC)."]}}